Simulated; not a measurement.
{"material": "amorphous SiO₂/largely crystalline HfO₂ with an oxide layer of 75% Sr and 25% Lu", "family": "dipole layers between amorphous silica and largely crystalline hafnia", "design": {"dopant": "Sr", "codopant": "Lu", "share": 25}, "added_cations_1e14_per_cm2": {"Lu": 1.81, "Sr": 5.44}, "method": "Learned potentials made this structure. NEP89 quenched the two films, and PET-MAD relaxed them, and then, with every mass set to 25 u, melted the middle of the stack at 5000 K, held it at 3200 K for 4.5 ps, cooled it to 1400 K in 9 ps and then to 100 K, and relaxed it. r²SCAN at 500 eV (PAW, Γ point, dipole correction) then relaxed it for up to 12 steps, towards 0.12 eV/Å. Atoms tagged 0 stayed where the potentials put them, and those tagged 2 moved as one body. The undoped stacks' and crystalline oxides' values were calculated beforehand in the DFT code, with the same PAW files. A threshold shift is the vacuum step of a blank, which is the same stack with a layer of HfO₂, less this stack's.", "check_against_measurements": "This method missed its check: for six elements, differences between mean shifts were 0.32 V off, where 0.25 was allowed and predicting no change gives 0.44. That supports a large change's direction, and not its size. The other quantities are unchecked. No measured shift was compared for Lu. Measured with Sr alone, in other stacks: the most negative of five caps of unknown dose (Kirsch et al., Applied Physics Letters, 2008), whose shifts were 0.25 to 0.6 V in size (Sivasubramani et al., VLSI Symposium 2007).", "limits": "There is no silicon channel, gate metal or fixed charge, and the layer was put at the interface by hand. The potentials have no explicit long-range electrostatics. PET-MAD's energies favour large dipoles more than r²SCAN's do, so it probably exaggerates differences between layers. The slab's free faces can set its gap. The melt's height is fixed by an assumed volume for each oxide, which the added thickness mostly repeats.", "note": "This is one small glass. Its step scatters from glass to glass by 0.6 to 1.2 V, depending on the layer, so only the mean of many is a prediction. A state's shares are as the DFT code divides it among the atoms, and another division would give other shares.", "zero_of_the_shifts": "The blank only adds HfO₂ to HfO₂, which should shift nothing, yet its vacuum step lies 0.26 ± 0.05 V from that of the stack with no layer, for an unknown cause. So the zero of these shifts is unsure by about that much, and those from the blank were mostly more negative than the measured ones.", "threshold_shift_of_all_cells_V": {"mean": -1.041, "standard_error": 0.085, "cells": 128, "mean_from_the_stack_with_no_layer": -0.776}, "r2SCAN": {"vacuum_step_hafnia_less_silica_eV": -1.006, "slab_gap_eV": 3.848, "highest_filled_state_shares": {"O": 0.94, "Si": 0.03, "Hf": 0.0, "Lu": 0.01, "Sr": 0.02}, "lowest_empty_state_shares": {"O": 0.39, "Si": 0.0, "Hf": 0.61, "Lu": 0.0, "Sr": 0.0}, "threshold_shift_V": -0.587, "largest_force_left_eV_per_angstrom": 0.055, "dopants": {"Lu": {"effective_coordination_number": 4.72, "oxygen_bond_angstrom": 2.162, "share_of_its_oxygens_on_Si": 0.5, "share_of_its_oxygens_on_Hf": 0.38}, "Sr": {"effective_coordination_number": 5.0, "oxygen_bond_angstrom": 2.487, "share_of_its_oxygens_on_Si": 0.43, "share_of_its_oxygens_on_Hf": 0.52}}, "Si_O_Si_bridges": 44, "oxygens_on_one_Si": 8, "O_O_bonds": 0}, "structure_from_the_learned_potentials": {"cell_angstrom": [10.5, 10.5, 29.0], "elements": "O O O Si O Si O Si O O O Si Si O Si O Si O O Si O O O Si Si O O O Si Si O Si O Si O Si O Si O Si O O Si O Si O O O O Si O O O O O O O O O O Si O Si O Si O O O O O Si O O O O O Hf O Hf Hf Hf Hf O O O O Hf O O Hf O O Hf O O Hf O O Hf O O O Hf O O O O Hf O Hf Hf O O O Hf O Hf O Hf O Hf O O Hf O O O O O O O O O O Hf Hf O Hf O Hf O O Hf O Lu Sr O Sr O O Sr Lu O O O Sr O Sr O Sr O", "tags": "00010110010111000001011011011100011010101001101101001010110000110101000111112111221121212222221222112111212122122211121211122221211211212212211211111111111111111", "positions_angstrom": [[5.747, 2.725, 7.666], [1.735, 3.892, 5.697], [0.318, 4.396, 7.844], [6.344, 2.983, 9.154], [6.294, 5.914, 7.526], [4.828, 4.161, 11.648], [2.842, 1.961, 11.636], [0.259, 4.372, 6.217], [9.318, 0.576, 5.436], [8.997, 7.174, 12.024], [5.131, 6.697, 5.43], [9.265, 6.925, 10.457], [0.723, 4.892, 9.316], [8.364, 2.126, 12.087], [8.843, 1.992, 6.096], [10.344, 5.91, 5.813], [7.461, 5.685, 8.628], [9.013, 8.357, 6.076], [1.593, 8.544, 7.8], [5.833, 9.629, 11.427], [6.5, 4.325, 5.475], [5.353, 8.959, 10.036], [0.701, 8.148, 13.226], [5.953, 2.95, 6.077], [1.435, 7.8, 9.232], [5.859, 8.357, 12.518], [3.918, 0.04, 8.663], [9.96, 5.415, 10.259], [9.79, 7.503, 13.478], [4.069, 8.935, 9.05], [9.634, 3.344, 5.606], [9.035, 6.769, 6.278], [1.346, 0.962, 8.468], [2.057, 3.396, 11.612], [5.061, 2.886, 12.677], [6.416, 5.857, 5.897], [10.406, 7.945, 9.847], [2.049, 9.017, 6.317], [6.99, 1.668, 9.785], [10.226, 0.905, 8.499], [7.7, 6.626, 9.96], [4.352, 7.884, 7.769], [3.193, 3.701, 6.426], [1.681, 6.19, 9.15], [5.425, 6.788, 13.105], [0.735, 9.336, 5.46], [2.771, 8.428, 9.94], [3.977, 6.839, 13.758], [9.304, 1.963, 7.665], [4.043, 1.544, 12.684], [8.743, 6.346, 7.85], [9.842, 10.011, 7.772], [1.325, 3.658, 10.16], [4.4, 3.028, 5.512], [7.366, 10.205, 11.362], [3.531, 5.275, 6.906], [5.267, 3.683, 10.151], [3.253, 4.521, 11.67], [7.236, 1.981, 5.761], [2.794, 10.474, 6.425], [9.833, 9.723, 6.172], [7.792, 6.409, 5.322], [8.125, 1.133, 10.868], [5.645, 5.512, 12.074], [3.943, 6.858, 6.533], [9.532, 0.888, 9.996], [7.516, 4.09, 8.945], [9.927, 6.005, 14.161], [2.828, 7.73, 5.719], [3.059, 2.506, 7.548], [2.815, 0.906, 7.777], [4.812, 0.251, 12.016], [2.404, 5.417, 19.744], [2.351, 2.635, 19.998], [2.347, 7.943, 19.973], [0.272, 5.026, 18.455], [0.624, 5.514, 23.247], [5.897, 5.409, 19.8], [9.427, 3.568, 17.967], [0.7, 1.263, 19.496], [2.375, 8.178, 22.143], [7.623, 5.515, 23.247], [2.435, 0.131, 19.545], [0.493, 10.342, 17.932], [7.625, 6.767, 21.664], [5.846, 0.122, 19.659], [9.373, 8.178, 22.146], [5.912, 2.628, 20.016], [7.622, 4.043, 21.86], [5.871, 2.927, 22.149], [0.623, 9.293, 21.86], [9.372, 4.367, 23.675], [7.625, 0.262, 23.253], [7.621, 1.516, 21.672], [0.812, 2.531, 17.86], [0.624, 0.261, 23.254], [5.878, 9.615, 23.675], [2.374, 4.365, 23.677], [2.398, 4.032, 18.19], [0.615, 7.837, 17.958], [7.626, 9.296, 21.856], [5.926, 7.944, 19.949], [7.528, 6.59, 19.578], [8.054, 5.031, 18.449], [5.868, 1.559, 23.626], [5.69, 8.706, 16.156], [2.372, 6.807, 23.615], [0.762, 6.615, 19.558], [5.873, 6.81, 23.617], [4.122, 5.514, 23.245], [5.907, 3.951, 18.302], [4.12, 4.041, 21.857], [9.371, 9.613, 23.678], [9.375, 1.557, 23.626], [2.326, 9.15, 18.048], [7.719, 10.266, 17.941], [5.898, 9.144, 18.166], [2.371, 1.555, 23.628], [9.395, 9.182, 18.425], [5.871, 4.369, 23.671], [4.132, 1.311, 19.472], [7.679, 7.754, 17.936], [4.238, 10.49, 17.716], [2.371, 2.924, 22.152], [0.623, 6.766, 21.662], [4.124, 6.767, 21.662], [2.376, 9.612, 23.673], [7.514, 2.476, 17.933], [9.376, 6.808, 23.619], [9.376, 0.025, 19.89], [2.581, 9.04, 16.086], [0.623, 1.514, 21.67], [4.199, 5.173, 18.084], [4.106, 7.878, 18.103], [9.371, 2.926, 22.151], [4.128, 6.537, 19.585], [4.12, 1.515, 21.67], [5.876, 8.178, 22.143], [9.384, 7.68, 19.97], [4.126, 0.262, 23.253], [4.128, 9.294, 21.859], [9.404, 2.585, 19.877], [7.596, 1.212, 19.524], [0.623, 4.041, 21.86], [4.216, 10.349, 15.579], [1.203, 2.847, 15.164], [8.861, 8.341, 14.542], [7.127, 2.46, 15.306], [9.317, 3.54, 15.982], [2.247, 4.633, 16.308], [9.31, 4.296, 12.43], [6.92, 8.991, 14.458], [1.03, 3.538, 12.825], [4.144, 2.705, 18.02], [6.254, 4.464, 16.401], [4.683, 6.308, 16.052], [6.529, 6.7, 14.291], [1.808, 6.972, 14.826], [3.425, 1.298, 14.153], [8.267, 6.034, 15.949], [6.152, 0.405, 14.762]]}, "structure_after_r2SCAN": {"cell_angstrom": [10.5, 10.5, 29.0], "elements": "O O O Si O Si O Si O O O Si Si O Si O Si O O Si O O O Si Si O O O Si Si O Si O Si O Si O Si O Si O O Si O Si O O O O Si O O O O O O O O O O Si O Si O Si O O O O O Si O O O O O Hf O Hf Hf Hf Hf O O O O Hf O O Hf O O Hf O O Hf O O Hf O O O Hf O O O O Hf O Hf Hf O O O Hf O Hf O Hf O Hf O O Hf O O O O O O O O O O Hf Hf O Hf O Hf O O Hf O Lu Sr O Sr O O Sr Lu O O O Sr O Sr O Sr O", "tags": "00010110010111000001011011011100011010101001101101001010110000110101000111112111221121212222221222112111212122122211121211122221211211212212211211111111111111111", "positions_angstrom": [[5.747, 2.725, 7.666], [1.735, 3.892, 5.697], [0.318, 4.396, 7.844], [6.403, 2.913, 9.116], [6.294, 5.914, 7.526], [4.951, 3.934, 11.538], [3.041, 1.781, 11.438], [0.259, 4.372, 6.217], [9.318, 0.576, 5.436], [9.158, 7.289, 11.998], [5.131, 6.697, 5.43], [9.351, 6.901, 10.445], [0.817, 4.886, 9.291], [8.378, 1.921, 12.14], [8.843, 1.992, 6.096], [10.344, 5.91, 5.813], [7.461, 5.685, 8.628], [9.013, 8.357, 6.076], [1.593, 8.544, 7.8], [6.048, 9.422, 11.244], [6.5, 4.325, 5.475], [5.499, 8.864, 9.837], [1.17, 7.824, 12.888], [5.953, 2.95, 6.077], [1.502, 7.791, 9.231], [6.161, 8.079, 12.21], [3.918, 0.04, 8.663], [10.066, 5.392, 10.264], [10.248, 7.319, 13.3], [4.11, 8.939, 9.022], [9.634, 3.344, 5.606], [9.035, 6.769, 6.278], [1.346, 0.962, 8.468], [2.228, 3.208, 11.467], [5.236, 2.65, 12.536], [6.416, 5.857, 5.897], [10.462, 7.917, 9.788], [2.049, 9.017, 6.317], [7.11, 1.628, 9.747], [10.226, 0.905, 8.499], [7.779, 6.594, 9.978], [4.352, 7.884, 7.769], [3.193, 3.701, 6.426], [1.767, 6.184, 9.116], [5.849, 6.491, 12.752], [0.735, 9.336, 5.46], [2.834, 8.43, 9.932], [4.435, 6.479, 13.451], [9.304, 1.963, 7.665], [4.246, 1.294, 12.462], [8.743, 6.346, 7.85], [9.842, 10.011, 7.772], [1.481, 3.631, 10.06], [4.4, 3.028, 5.512], [7.561, 10.027, 11.164], [3.531, 5.275, 6.906], [5.19, 3.433, 10.024], [3.394, 4.344, 11.691], [7.236, 1.981, 5.761], [2.794, 10.474, 6.425], [9.833, 9.723, 6.172], [7.792, 6.409, 5.322], [8.199, 1.028, 10.832], [5.933, 5.213, 11.716], [3.943, 6.858, 6.533], [9.633, 0.905, 10.016], [7.516, 4.09, 8.945], [10.322, 5.753, 13.797], [2.828, 7.73, 5.719], [3.059, 2.506, 7.548], [2.815, 0.906, 7.777], [5.001, 0.029, 11.772], [2.985, 4.766, 19.232], [2.932, 1.975, 19.462], [2.936, 7.276, 19.448], [0.84, 4.345, 17.996], [1.225, 4.824, 22.721], [6.482, 4.75, 19.273], [9.979, 2.928, 17.456], [1.274, 0.598, 18.969], [2.976, 7.489, 21.616], [8.224, 4.825, 22.721], [3.007, -0.525, 19.064], [1.096, 9.68, 17.415], [8.225, 6.077, 21.137], [6.43, -0.528, 19.144], [9.974, 7.488, 21.619], [6.507, 1.97, 19.485], [8.222, 3.353, 21.333], [6.471, 2.238, 21.623], [1.223, 8.604, 21.333], [9.973, 3.677, 23.148], [8.226, -0.427, 22.727], [8.222, 0.827, 21.145], [1.356, 1.869, 17.325], [1.224, -0.428, 22.727], [6.479, 8.926, 23.148], [2.974, 3.675, 23.151], [2.971, 3.388, 17.689], [1.204, 7.156, 17.42], [8.227, 8.606, 21.33], [6.51, 7.283, 19.451], [8.103, 5.946, 19.077], [8.642, 4.395, 17.954], [6.469, 0.869, 23.099], [6.234, 8.176, 15.672], [2.972, 6.117, 23.089], [1.336, 5.954, 19.034], [6.474, 6.12, 23.091], [4.723, 4.825, 22.719], [6.479, 3.301, 17.782], [4.721, 3.352, 21.331], [9.972, 8.924, 23.151], [9.976, 0.867, 23.099], [2.908, 8.492, 17.577], [8.299, 9.624, 17.424], [6.472, 8.509, 17.675], [2.971, 0.865, 23.102], [9.98, 8.531, 17.862], [6.471, 3.679, 23.145], [4.707, 0.661, 18.952], [8.208, 7.108, 17.434], [4.771, 9.846, 17.244], [2.972, 2.235, 21.626], [1.224, 6.076, 21.136], [4.724, 6.078, 21.136], [2.976, 8.923, 23.146], [8.096, 1.834, 17.4], [9.976, 6.118, 23.093], [9.97, -0.647, 19.343], [3.15, 8.368, 15.617], [1.224, 0.825, 21.144], [4.766, 4.508, 17.583], [4.713, 7.225, 17.604], [9.972, 2.237, 21.625], [4.712, 5.871, 19.073], [4.721, 0.826, 21.144], [6.477, 7.489, 21.617], [9.971, 7.027, 19.43], [4.726, -0.428, 22.726], [4.729, 8.605, 21.332], [9.98, 1.916, 19.357], [8.186, 0.56, 18.991], [1.224, 3.352, 21.334], [4.692, 9.763, 15.11], [1.633, 2.184, 14.784], [9.488, 8.106, 14.529], [7.638, 1.918, 14.696], [9.83, 3.046, 15.476], [2.771, 4.033, 15.834], [9.527, 4.044, 12.325], [7.509, 8.544, 14.056], [1.174, 3.206, 12.645], [4.732, 2.052, 17.494], [6.818, 3.901, 15.896], [5.2, 5.717, 15.605], [7.064, 6.303, 13.805], [2.248, 6.362, 14.407], [3.706, 0.892, 13.92], [8.753, 5.49, 15.598], [6.571, -0.109, 14.233]]}, "run_times": ["melt and quench of 2 cells with the learned potential PET-MAD, 64 runs (161 atoms): 2,335 to 5,266 s each on 4 vCPUs (AMD EPYC, Intel Xeon).", "r²SCAN relaxation, 128 runs (161 atoms): 110 to 1,275 s each on 16 vCPUs (AMD EPYC, Intel Xeon).", "HSE06 single point, 4 runs (161 atoms): 382 to 676 s each on 16 vCPUs (AMD EPYC)."]}